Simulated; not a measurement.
{"material": "amorphous Sb₃₅Ge₂₅Se₄₀", "family": "selector and phase-change alloys", "design": {"base": "Ge", "second": "Sb", "second_percent": 35, "third": "Se", "third_percent": 40, "fourth": null, "fourth_percent": 0}, "nominal_atomic_percent": {"Ge": 25.0, "Sb": 35.0, "Se": 40.0}, "method": "One cell of this glass, which learned potentials quenched from the melt and DFT then relaxed. One cell's values scatter about the glass's. The melts were cooled under a load, which was chosen to bring six trial glasses near their measured densities. So fast a quench leaves more disorder than a real glass has, and the composition may really crystallise or unmix. VASP then calculated the cells in r²SCAN+rVV10 at one k-point, without spin. A learned potential proposes how the ions follow a strain or a field, and directions in which it slides are pinned. That can leave one cell's modulus a fifth too high. The moduli are Voigt's averages, an upper bound. Neighbours are counted within 0.4 Å of the sum of their covalent radii but not across four-membered rings, and their means are over the atoms. The mean bond length averages each kind of bond's median. The formation energy is from the elements' crystals and molecules, with no correction. The electrons' responses are plain r²SCAN's. The spectrum is of independent electrons on a finer mesh, with the empty bands raised by HSE06's shift. Tauc's line is fitted where α is 100,000 to 400,000 per cm. The index is at 1550 nm, from that spectrum alone. The index leaves out the defects' absorption, below the Tauc gap or under 0.25 eV in r²SCAN. A nearly gapless cell's index can be a fifth from the others'.", "check_against_measurements": {"summary": "Against measurements on chalcogenide films and glasses, this method's mean error, and its root-mean-square error in a change, were: density 3% low and 4% (32 cases, and 1 with no value); Young's modulus 14% low and 20% (32 cases); index 7% high and 11% (18 cases); dielectric constant κ 4% high and 24% (8 cases, and 2 with no value); Tauc gap 22% low and 29% (27 cases). Over amorphous materials of all sorts, they were 1% high and 2% for 50 bond lengths, and 1% high and 13% for 53 coordination numbers. Between like materials the Tauc gap did no better than predicting no change. There were too few cases to judge dielectric constant κ. No formation energy or thermal conductivity was compared.", "properties": {"density": {"bar": "met", "least_change_taken_as_resolved": "10%"}, "Young's modulus": {"bar": "missed, with an error in a change of 20%, against a bar of 13% and 44% for predicting no change", "least_change_taken_as_resolved": "22%"}, "refractive index": {"bar": "missed, with an error in a change of 11%, against a bar of 3.5% and 22% for predicting no change", "least_change_taken_as_resolved": "13%"}, "mean bond length": {"bar": "missed, with an error in a change of 2.7% among films, against a bar of 2% and 22% for predicting no change", "least_change_taken_as_resolved": "4%"}, "mean coordination number": {"bar": "missed, with an error in a change of 13% (15% among films), against a bar of 10% and 69% for predicting no change", "least_change_taken_as_resolved": "17%"}}, "failed": {"Tauc gap, between like materials": "an error in a change of 29%, against a bar of 9% and 24% for predicting no change"}}, "atoms_in_the_cell": {"Ge": 26, "Sb": 36, "Se": 41}, "density_g_per_cm3": 5.189, "youngs_modulus_gpa": 26.059, "mean_coordination": 2.893, "mean_bond_length_angstrom": 2.604, "formation_energy_ev_per_atom": -0.065, "refractive_index": 4.004, "tauc_gap_ev": 0.87, "bulk_modulus_gpa": 20.018, "shear_modulus_gpa": 10.155, "electronic_dielectric_constant": 13.549, "hse06_gap_between_levels_at_gamma_ev": 0.951, "failures": [], "structure_from_the_learned_potential": {"cubic_cell_side_angstrom": 14.427, "positions_angstrom": {"Ge": [[1.944, 6.532, 8.523], [1.163, 5.545, 11.89], [7.888, 12.37, 7.942], [11.061, 0.228, 9.195], [4.17, 3.08, 11.326], [10.606, 11.193, 10.559], [3.448, 9.534, 1.228], [8.212, 2.5, 10.055], [10.457, 1.913, 10.851], [14.105, 10.142, 0.609], [3.274, 1.027, 3.483], [9.595, 12.178, 2.333], [9.127, 9.322, 9.809], [12.081, 13.604, 13.006], [2.245, 7.477, 0.852], [1.484, 9.32, 12.396], [6.762, 10.49, 1.73], [3.678, 3.905, 0.672], [8.467, 8.757, 2.144], [10.491, 5.551, 4.477], [6.784, 0.964, 6.127], [5.369, 12.654, 8.48], [7.493, 7.065, 3.57], [14.388, 11.125, 5.317], [10.627, 9.133, 3.25], [13.158, 13.32, 9.309]], "Sb": [[9.15, 4.063, 8.001], [2.424, 8.45, 6.678], [4.86, 9.455, 10.476], [12.426, 3.142, 13.494], [3.121, 10.499, 3.722], [7.142, 3.625, 5.89], [6.912, 2.096, 13.337], [6.396, 0.847, 8.79], [11.025, 6.767, 14.318], [5.454, 4.618, 13.156], [1.207, 4.2, 7.27], [5.819, 6.767, 7.805], [10.054, 6.023, 11.429], [2.874, 12.714, 11.475], [5.056, 3.36, 8.769], [4.058, 6.203, 5.577], [11.3, 9.735, 5.812], [9.025, 3.412, 3.694], [1.525, 2.981, 11.288], [0.769, 14.069, 7.681], [3.079, 7.181, 12.779], [4.869, 13.521, 0.78], [4.902, 3.006, 2.891], [1.305, 2.765, 14.282], [4.446, 14.142, 5.559], [0.046, 5.594, 4.952], [8.879, 13.684, 5.752], [5.344, 12.234, 3.33], [5.007, 9.558, 7.591], [10.35, 1.494, 7.001], [0.46, 3.439, 2.969], [6.687, 1.136, 1.678], [12.751, 0.032, 2.78], [12.064, 4.052, 10.715], [7.497, 5.067, 10.414], [13.824, 2.259, 8.483]], "Se": [[5.462, 12.029, 10.921], [2.073, 10.921, 14.201], [4.032, 6.269, 9.734], [1.871, 10.563, 10.359], [2.546, 0.053, 1.4], [13.596, 13.71, 0.4], [13.901, 13.982, 11.504], [10.171, 0.05, 2.46], [1.458, 11.439, 7.094], [13.731, 8.854, 5.411], [11.639, 6.851, 2.72], [0.261, 8.073, 1.909], [4.796, 0.948, 12.287], [13.644, 9.038, 12.772], [8.627, 11.253, 4.298], [10.354, 0.887, 13.053], [10.64, 7.554, 9.376], [7.626, 5.059, 2.268], [7.332, 8.658, 11.178], [8.023, 12.157, 0.546], [10.954, 11.495, 12.881], [12.168, 5.319, 6.174], [3.261, 2.577, 7.004], [2.663, 14.35, 9.484], [0.957, 11.91, 3.301], [8.711, 7.858, 14.371], [8.852, 6.983, 5.537], [12.469, 2.632, 2.465], [14.282, 5.127, 13.982], [12.246, 12.177, 5.481], [10.258, 4.287, 0.015], [3.178, 5.752, 2.137], [8.444, 10.029, 7.643], [9.256, 13.135, 9.902], [12.556, 11.004, 9.245], [0.172, 6.873, 10.104], [5.407, 7.986, 4.215], [12.782, 1.49, 6.171], [5.463, 9.51, 14.389], [1.169, 1.494, 4.537], [11.528, 10.868, 1.817]]}}, "structure_relaxed_by_dft": {"cubic_cell_side_angstrom": 14.491, "positions_angstrom": {"Ge": [[1.743, 6.487, 8.393], [1.16, 5.59, 11.894], [7.94, 12.529, 8.063], [11.168, 0.201, 9.284], [4.245, 3.224, 11.504], [10.652, 11.291, 10.648], [3.392, 9.586, 1.252], [8.234, 2.33, 10.003], [10.496, 1.912, 10.895], [14.025, 9.888, 0.643], [3.284, 0.895, 3.34], [9.695, 12.172, 2.405], [9.155, 9.411, 9.936], [12.176, 13.72, 13.11], [2.297, 7.449, 0.872], [1.488, 9.358, 12.528], [6.862, 10.486, 1.582], [3.678, 3.928, 0.685], [8.537, 8.747, 2.07], [10.523, 5.625, 4.559], [6.841, 0.986, 6.172], [5.403, 12.896, 8.596], [7.516, 7.167, 3.6], [14.453, 11.181, 5.435], [10.734, 9.071, 3.15], [13.327, 13.449, 9.379]], "Sb": [[9.057, 4.078, 8.059], [2.322, 8.476, 6.6], [4.893, 9.565, 10.487], [12.354, 3.185, 13.581], [3.219, 10.586, 3.739], [7.139, 3.645, 5.931], [7.083, 2.318, 13.513], [6.236, 1.006, 8.805], [11.001, 6.862, 14.07], [5.511, 4.766, 13.369], [1.554, 4.229, 6.869], [5.737, 6.953, 7.846], [9.931, 6.028, 11.465], [3.029, 12.772, 11.773], [4.813, 3.521, 8.908], [4.144, 6.229, 5.578], [11.206, 9.911, 5.666], [9.048, 3.524, 3.754], [1.592, 2.99, 11.422], [1.0, 14.414, 7.782], [3.088, 7.216, 12.828], [5.055, 13.524, 0.63], [4.882, 2.921, 2.856], [1.267, 2.861, 14.373], [4.514, 14.125, 5.512], [14.31, 5.661, 4.995], [8.995, 13.86, 5.903], [5.574, 12.184, 3.168], [4.844, 9.657, 7.539], [10.64, 1.517, 7.045], [0.332, 3.569, 2.923], [6.738, 1.148, 1.68], [12.771, 0.067, 2.858], [12.009, 4.119, 10.822], [7.182, 4.76, 10.22], [14.179, 2.54, 8.304]], "Se": [[5.607, 12.077, 10.98], [1.831, 10.925, 14.393], [3.844, 6.374, 9.662], [1.909, 10.723, 10.589], [2.683, 14.398, 1.234], [13.627, 13.754, 0.505], [13.975, 14.131, 11.637], [10.197, 0.016, 2.475], [1.383, 11.343, 7.271], [13.679, 8.948, 5.351], [11.729, 6.777, 2.823], [0.296, 7.939, 1.978], [5.12, 1.092, 12.273], [13.719, 8.887, 12.815], [8.704, 11.183, 4.338], [10.395, 0.901, 13.137], [10.725, 7.661, 9.554], [7.547, 5.116, 2.37], [7.306, 8.643, 11.193], [8.175, 12.2, 0.524], [11.082, 11.597, 12.962], [12.12, 5.016, 6.243], [3.355, 1.413, 6.956], [2.782, 14.452, 9.885], [1.054, 12.008, 3.44], [8.648, 7.888, 14.324], [8.897, 7.111, 5.557], [12.41, 2.678, 2.542], [14.32, 5.187, 13.981], [12.308, 12.282, 5.434], [10.261, 4.391, 0.057], [3.268, 5.771, 2.199], [8.508, 10.183, 7.79], [9.292, 13.249, 10.038], [12.6, 11.147, 9.321], [0.106, 6.907, 10.148], [5.442, 8.12, 4.263], [13.156, 1.182, 6.244], [5.361, 9.647, 14.382], [1.149, 1.516, 4.273], [11.642, 10.884, 1.777]]}}, "run_times": ["melt and quench on a learned NEP in LAMMPS, and an anneal on PET-MAD-S 1.6, 6 runs (97 to 103 atoms): 1,069 to 1,158 s each on 4 vCPUs (AMD EPYC).", "r²SCAN+rVV10 relaxation in VASP, 6 runs (97 to 103 atoms): 406 to 969 s each on 16 vCPUs (AMD EPYC, Intel Xeon).", "r²SCAN response to a field in VASP, with no result, 2 runs: 145 to 5,416 s each on 16 vCPUs (Intel Xeon).", "r²SCAN+rVV10 elastic constants in VASP, 6 runs (97 to 103 atoms): 554 to 1,429 s each on 16 vCPUs (AMD EPYC, Intel Xeon).", "HSE06 levels in VASP, 4 runs (97 to 103 atoms): 136 to 205 s each on 16 vCPUs (AMD EPYC, Intel Xeon).", "r²SCAN optical spectrum in VASP, 4 runs (97 to 103 atoms): 341 to 523 s each on 16 vCPUs (AMD EPYC, Intel Xeon).", "r²SCAN response to a field in VASP, 2 runs (103 atoms): 1,503 to 2,005 s each on 16 vCPUs (AMD EPYC).", "r²SCAN+rVV10 force constants in VASP, 2 runs (103 atoms): 646 to 710 s each on 16 vCPUs (AMD EPYC)."]}